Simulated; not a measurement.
{"formula": "Th2Au", "space_group": "I4/mcm", "property": "Mössbauer parameters", "of": {"nucleus": "197Au"}, "method": {"name": "r²SCAN", "program": "dft", "known_error": "Those of linear gold(I) were 11 to 38% too small, and those of square-planar gold(III) up to 1.9 mm/s off, most of all where the measured one is near zero."}, "notes": ["Spin–orbit coupling is left out, which can move the gradients at and beside Th and Au. In our tests it moved some heavy elements' by next to nothing, and Bi's in Bi₂Se₃ by over half.", "The line was fitted to shifts from −1.47 to +2.45 mm/s, so one outside that range may be further off."], "structure": {"cell": {"a": 7.461, "c": 6.03}, "sites": [["Th", "8h", 0.1573, 0.6573, 0], ["Au", "4a", 0, 0, 0.25]], "relaxed_in": "r²SCAN", "starting_structure": "a measured one from the Crystallography Open Database"}, "values": {"sites": {"Au": {"isomer_shift_mm_per_s": null, "quadrupole_splitting_mm_per_s": 0.65, "Vzz_1e21_V_per_m2": 6.17, "asymmetry": 0, "Vzz_axis": "along c (towards a neighbouring Au)"}}}, "ground_state": {"method": "r²SCAN", "program": "dft", "energy_above_hull_meV_per_atom": 0, "magnetic_order": "none"}, "notes_on_the_results": {"notes": ["The parameters are for atoms at rest. Velocities are for the γ ray of 77.3 keV. The splitting has the sign of eQVzz, for the ground level's tabulated quadrupole moment Q of +547 mb (Stone, IAEA, INDC(NDS)-0833, 2021).", "At Au the isomer shift comes out as +6.51 mm/s.", "At Au, a coarser mesh of k-points changes the quadrupole splitting by 0.05 mm/s.", "By Löwdin's projections in the DFT code, Au's d orbitals hold 9.49 electrons, and dxy + dx²−y² − (dxz + dyz)/2 − dz² is −0.04, with z along the axis of Vzz. These counts move charge from anions to cations, so they compare only between sites with like neighbours, and to about 0.03 electron. A positive imbalance makes Vzz more positive, but uneven p orbitals, which aren't counted, often outweigh it.", "The isomer shift is against a source in Pt, from the density at the nucleus by a straight line that is fitted to the measured shifts of 12 sites. It misses those by nearly a fifth of their range, so the shift isn't given as a value."]}, "run_times": {"this_property": ["r²SCAN single point with electric field gradients (6 atoms, 14×14×14 k-mesh): 88 s on 4 vCPUs (Intel Xeon).", "r²SCAN single point with electric field gradients on a coarser k-mesh as a check (6 atoms, 11×11×11 k-mesh): 14 s on 4 vCPUs (AMD EPYC).", "r²SCAN single point (6 atoms, 8×8×8 k-mesh): 16 s on 4 vCPUs (AMD EPYC).", "Together these used 7.9 vCPU-minutes."]}}